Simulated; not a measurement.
{"series": "Loss of F from TaFZ4 as a radical, in the gas", "what_changes": "the ligand Z, which stays", "about": "These values are gathered from the members' own records, and the series may have further members that aren't given here. A pair of members is compared in the methods that have both. The methods disagree on it if two put it in opposite orders, each by more than any stated margin, and it's otherwise too close to tell if one is within that margin. Signs are counted likewise. A percentage is null where the mean size is within the margin. Agreement between methods doesn't show that they're right.", "quantities": [{"quantity": "the reaction's enthalpy at 298 K, in kJ/mol", "methods_and_checks": ["Single points, in Gaussian bases, on PBE0-D3(BJ) structures, with shared vibrational and spin–orbit terms. CCSD(T) is in a triple-zeta basis, with MP2's correction to quadruple zeta. A member may never have been made. The check that follows covers only the members that are marked as within it. On 30 measured transition metals' bond enthalpies (nearly all to F, Cl or methyl, and none of them to Zr or Hf), ωB97M-V is off by a mean of 18 kJ/mol (4.8%), and passes the marks that were set beforehand."], "members": [{"member": "TaF5 (Z = F)", "note": "It's within the check.", "ωB97M-V": 573.6, "PBE0-D3(BJ)": 565.1, "r²SCAN-D4": 585.2, "ωB97M(2)": 576.5, "CCSD(T)": 584.2}, {"member": "TaFCl4 (Z = Cl)", "note": "It's within the check.", "ωB97M-V": 507.7, "PBE0-D3(BJ)": 504.3, "r²SCAN-D4": 528.9, "ωB97M(2)": 515.9, "CCSD(T)": 518.7}, {"member": "TaF(OH)4 (Z = OH, hydroxo)", "note": "It's within the check.", "ωB97M-V": 596.4, "PBE0-D3(BJ)": 585.0, "r²SCAN-D4": 604.4, "ωB97M(2)": 599.8, "CCSD(T)": 606.5}], "agreement": {"margin": 4.0, "all methods": {"on_each_member's_sign": {"agree": 3, "disagree": 0}, "on_each_pair's_order": {"agree": 3, "disagree": 0}}, "PBE0-D3(BJ) against ωB97M-V": {"on_each_member's_sign": {"agree": 3, "disagree": 0}, "on_each_pair's_order": {"agree": 3, "disagree": 0}, "mean_difference": -7.77, "mean_absolute_difference_as_percent_of_the_mean_size": 1.4, "mean_absolute_difference_in_changes_between_members_as_percent_of_their_mean_size": 9.0}, "r²SCAN-D4 against ωB97M-V": {"on_each_member's_sign": {"agree": 3, "disagree": 0}, "on_each_pair's_order": {"agree": 3, "disagree": 0}, "mean_difference": 13.6, "mean_absolute_difference_as_percent_of_the_mean_size": 2.4, "mean_absolute_difference_in_changes_between_members_as_percent_of_their_mean_size": 14.9}, "ωB97M(2) against ωB97M-V": {"on_each_member's_sign": {"agree": 3, "disagree": 0}, "on_each_pair's_order": {"agree": 3, "disagree": 0}, "mean_difference": 4.83, "mean_absolute_difference_as_percent_of_the_mean_size": 0.9, "mean_absolute_difference_in_changes_between_members_as_percent_of_their_mean_size": 6.0}, "CCSD(T) against ωB97M-V": {"on_each_member's_sign": {"agree": 3, "disagree": 0}, "on_each_pair's_order": {"agree": 3, "disagree": 0}, "mean_difference": 10.6, "mean_absolute_difference_as_percent_of_the_mean_size": 1.9, "mean_absolute_difference_in_changes_between_members_as_percent_of_their_mean_size": 1.0}}}, {"quantity": "the length of the bond that breaks, in Å", "methods_and_checks": ["Relaxed in PBE0-D3(BJ), in the DFT code. On 33 measured gas-phase bond lengths, PBE0-D3(BJ) is off by a mean of 0.009 Å (0.5%), and passes the marks that were set beforehand."], "members": [{"member": "TaF5 (Z = F)", "PBE0-D3(BJ)": 1.873}, {"member": "TaFCl4 (Z = Cl)", "PBE0-D3(BJ)": 1.87}, {"member": "TaF(OH)4 (Z = OH, hydroxo)", "PBE0-D3(BJ)": 1.933}]}]}